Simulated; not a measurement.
{"formula": "TlZnI3", "space_group": "P1", "property": "orbital make-up of the electronic states", "method": {"name": "r²SCAN+rVV10, with Löwdin's projections of the states", "program": "our DFT code", "known_error": "In our tests on 61 crystals, our DFT code and VASP agreed within 0.05 eV on a centre and 1 point on a share nine times in ten, but another choice of orbitals often changes a share by 10 to 60% of itself, and typically moves a centre by 0.1 eV, or by 0.3 for an early metal's d and 0.7 for a metal's p."}, "notes": ["Our DFT code projects the states on free atoms' orbitals, made orthogonal by Löwdin's method, and our own script averages over energy, so counts and shares are approximate.", "A shell's centre is the mean energy of the middle 80% of its filled states, over all its element's atoms, and its marks are the means around their 10% and 90% points. Its count includes its share of the bonds, so a formally empty shell has one too.", "In our tests against measurement (in arXiv:1505.05245 and arXiv:2007.11150), r²SCAN put the d states of Zn and Cd 1.6 to 3.2 eV too high.", "Energies are from the valence-band top, and states are counted down to −17 eV. A shell may have gaps between its marks, so its centre is a mean and needn't be a level. Weight in a distant band can pull a mark far out, and the centre too.", "The shares of the highest filled and the lowest empty state are means over any states that are degenerate with them. Those within 0.3 eV can differ, since a flatter band nearby can outweigh that state.", "The rest of the states lies in shells that aren't named, such as most elements' outer s, or in no orbital, as between the atoms. Most metals' empty p shells aren't projected on, so their neighbours' counts and shares take in part of that weight.", "These states are calculated without spin–orbit coupling, which would split I 5p and Tl 6p.", "The remaining notes are on the crystal's structure and ground state.", "Without spin–orbit coupling, the gap in r²SCAN+rVV10 of a halide of Tl or Pb is typically about 10% too narrow.", "With spin–orbit coupling a gap in r²SCAN+rVV10 is usually too narrow, so it needn't be nearer the real one than the gap without."], "caution": "The crystal's structure or ground state is in some doubt; see the notes after the results.", "values": {"filled_shells": {"Tl 6s": {"electrons_per_atom": 2.0, "centre_eV": -3.98, "lower_mark_eV": -4.7, "upper_mark_eV": -0.6}, "Tl 6p": {"electrons_per_atom": 0.9, "centre_eV": null, "lower_mark_eV": null, "upper_mark_eV": -0.8}, "Zn 3d": {"electrons_per_atom": 10.0, "centre_eV": -6.25, "lower_mark_eV": -6.4, "upper_mark_eV": -6.1}, "I 5p": {"electrons_per_atom": 5.4, "centre_eV": -1.49, "lower_mark_eV": -3.7, "upper_mark_eV": -0.3}}, "shares_within_0.3_eV_of_the_valence_band_top_percent": {"I 5p": 89, "Tl 6s": 9, "Tl 6p": 1, "Zn 3d": 1, "the rest": 1}, "shares_within_0.3_eV_of_the_conduction_band_bottom_percent": {"Tl 6p": 60, "I 5p": 12, "the rest": 28}, "shares_of_the_highest_filled_state_percent": {"I 5p": 94, "Tl 6s": 4, "Zn 3d": 1, "the rest": 1}, "shares_of_the_lowest_empty_state_percent": {"Tl 6p": 54, "I 5p": 13, "the rest": 33}}, "structure": {"cell": {"a": 7.046, "b": 6.985, "c": 8.304, "alpha": 76.19, "beta": 89.24, "gamma": 82.96}, "sites": [["Tl", "1a", 0, 0, 0], ["Tl", "1a", 0.4884, 0.1772, 0.4944], ["Zn", "1a", 0.459, 0.4642, 0.909], ["Zn", "1a", 0.9531, 0.5573, 0.6068], ["I", "1a", 0.2942, 0.5527, 0.1619], ["I", "1a", 0.302, 0.6643, 0.622], ["I", "1a", 0.4854, 0.0881, 0.9247], ["I", "1a", 0.7681, 0.794, 0.3597], ["I", "1a", 0.8141, 0.5625, 0.9044], ["I", "1a", 0.9774, 0.1989, 0.5687]], "relaxed_in": "r²SCAN+rVV10", "starting_structure": "a calculated one from the Open Quantum Materials Database"}, "ground_state": {"method": "r²SCAN+rVV10", "program": "our DFT code", "energy_above_hull_meV_per_atom": 27, "magnetic_order": "none"}, "notes_on_the_results": {"notes": ["Part of Tl 6p lies far down, among the s bands, which pull its lower mark down to −11.9 eV, and can pull its centre too, which comes out at −3.33 eV, so neither is given as a value.", "The remaining notes are on the crystal's structure and ground state.", "The crystal's relaxation moved far from the starting structure."]}, "run_times": {"this_property": ["Our DFT code, r²SCAN+rVV10 single point with density of states (10 atoms, 48 k-points, 504-point k-mesh for the density of states): 2.2 min on 16 vCPUs (Intel Xeon)."]}}